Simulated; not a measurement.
{"material": "Mg in Ag", "family": "solutes and stacking faults in silver and gold", "design": {"metal": "Ag", "solute": "Mg"}, "subject": "A solute's effect on the intrinsic stacking fault of an fcc metal", "method": "The DFT code: r²SCAN with PAW at 420 eV and Gaussian smearing of 0.2 eV, extrapolated to none. Periodic stacks of six close-packed layers of four atoms, with and without an intrinsic fault, have their atoms relaxed in a fixed cell, on a mesh of 15×15×5 k-points, or 17×17×6 in Cu. A solute's volume comes from the stress in a cube of 108 atoms, which the learned potential PET-OMat relaxes first. It has 6×6×6 k-points, or 3×3×3 where a solute off centre leaves too little symmetry, which moved three solutes' volumes by 0.3 to 0.8 Å³. Solutes from Ti to Co, Nb to Ru and Ta to Os are given a starting spin. If PET-OMat finds that a rattle lowers any stack with the solute, all four start from its rattled minima. Those stacks, and the ones with spin in Ag or Au, have 11×11×4 k-points, or 13×13×5 in Cu.", "check_against_measurements": {"summary": "Six pure metals' faults were compared with the medians of electron microscopy's values (among them Cockayne 1971, Stobbs 1971, Jenkins 1972, Carter 1977, Mills 1989 and Balk 2001), and the ratio between two of them was about 30% off. Five solutes' slopes were 1.6 mJ/m² off for each at.%, against 2.7 for predicting no change: Sn in Ag (Ruff 1967), and in Cu, where ours were all steeper, Al (Carter 1977 and others), Mn (Phil. Mag. A 56, 161, 1987), Zn (Howie 1961) and Ge (J. Phys. Soc. Japan 18 Suppl. II, 118, 1963), the last two being single alloys of 8 to 10 at.% that we set against other studies' pure Cu. A sixth, Mg in Al (Kritzinger 1967), whose measured change is within its own error, was missed by 36. Those slopes took the pure metal as the zero. After tests in thicker stacks the third layer replaced it, and the same five are then 0.95 mJ/m² off, which is no fresh test. Differences between solutes were tested only within Cu, while nothing checks a solute in Au or the added volume.", "properties": {"slope of the stacking-fault energy": {"bar": "missed, with an error of 1.6 mJ/m² on five solutes in Cu and Ag, which is just at the bar and beats the 2.7 of predicting no change, though counting an imprecise measurement in Al would make both about 15, and the slope's zero has since been changed", "least_change_taken_as_resolved": "2.4 mJ/m² per at.%"}}}, "limits": "All is at 0 K. The solute takes the place of a metal atom and lies at random, so it doesn't gather at the fault, and whether it would dissolve or precipitate isn't tested. Each solute has six images of itself two bond lengths away in its layer, with their spins parallel. The third layer is the slope's zero, which leaves out whatever the solute does from afar, as by swelling the lattice. For six solutes in Cu, five of them picked since their third layer lay far from the pure metal's value, stacks of twelve layers gave slopes within 1.0 mJ/m² of these with their own farthest layer as the zero, and within 2.6 with the pure metal as the zero. All four slopes that were checked in Cu were 0.4 to 1.2 mJ/m² too negative, so the sign of a slope smaller than that is unsure. A solute with spin starts from one state in each cell, and no lower one is sought. In the DFT code, another start lowered the unrelaxed stack with the solute beside the fault by 0.04 to 0.06 eV for Ti in Ag, by 0.02 for V in Au, and by under 0.01 for six other pairs. There 0.01 eV is 0.4 mJ/m² in the slope, so the sign of Ti's in Ag is unsure.", "values": [{"property": "volume that one dissolved atom adds", "value": 0.629, "unit": "Å³"}, {"property": "stacking-fault energy of the pure metal", "value": 18.212, "unit": "mJ/m²"}, {"property": "slope of the stacking-fault energy", "value": -0.593, "unit": "mJ/m² per at.%"}], "report": "Ag is fcc here, with a = 4.105 Å and a bulk modulus of 102 GPa.\nIn the grain, Mg (in place of one Ag, 12 neighbours at 2.90 Å and the next at 4.10) changes the volume by +0.63 Å³, or +4% of one Ag atom's. The learned potential PET-OMat relaxed that cell, and r²SCAN's forces on it were too small to ask for a further step.\nAt 0 K, the intrinsic stacking fault of pure Ag costs 18.2 mJ/m². With Mg as a quarter of the first, second or third layer from the fault, it costs 11.9, 17.3 or 18.3. In so thin a stack the solute's images can shift all three alike, so the third is taken as the zero. A random solution has the first two's differences from it on both sides of the fault, so each at.% changes the fault's energy by -0.59 mJ/m².", "cells": [{"cell": "clean grain", "dft_version": "0.2.0", "k_mesh": [6, 6, 6], "energy_eV": -821225.5032094361, "stress_GPa": [[0.0319, -0.0, 0.0], [-0.0, 0.0319, -0.0], [0.0, -0.0, 0.0319]], "total_site_moment_bohr_magnetons": 0.0, "start_made_by": "the ideal lattice", "start_angstrom": {"symbols": ["Ag", "Ag", "Ag", "Ag", "Ag", "Ag", "Ag", "Ag", "Ag", "Ag", "Ag", "Ag", "Ag", "Ag", "Ag", "Ag", "Ag", "Ag", "Ag", "Ag", "Ag", "Ag", "Ag", "Ag", "Ag", "Ag", "Ag", "Ag", "Ag", "Ag", "Ag", "Ag", "Ag", "Ag", "Ag", "Ag", "Ag", "Ag", "Ag", "Ag", "Ag", "Ag", "Ag", "Ag", "Ag", "Ag", "Ag", "Ag", "Ag", "Ag", "Ag", "Ag", "Ag", "Ag", "Ag", "Ag", "Ag", "Ag", "Ag", "Ag", "Ag", "Ag", "Ag", "Ag", "Ag", "Ag", "Ag", "Ag", "Ag", "Ag", "Ag", "Ag", "Ag", "Ag", "Ag", "Ag", "Ag", "Ag", "Ag", "Ag", "Ag", "Ag", "Ag", "Ag", "Ag", "Ag", "Ag", "Ag", "Ag", "Ag", "Ag", "Ag", "Ag", "Ag", "Ag", "Ag", "Ag", "Ag", "Ag", "Ag", "Ag", "Ag", "Ag", "Ag", "Ag", "Ag", "Ag", "Ag"], "cell": [[12.3144, 0.0, 0.0], [0.0, 12.3144, 0.0], [0.0, 0.0, 12.3144]], "positions": [[0.0, 0.0, 0.0], [0.0, 2.0524, 2.0524], [2.0524, 0.0, 2.0524], [2.0524, 2.0524, 0.0], [0.0, 0.0, 4.1048], [0.0, 2.0524, 6.1572], [2.0524, 0.0, 6.1572], [2.0524, 2.0524, 4.1048], [0.0, 0.0, 8.2096], [0.0, 2.0524, 10.262], [2.0524, 0.0, 10.262], [2.0524, 2.0524, 8.2096], [0.0, 4.1048, 0.0], [0.0, 6.1572, 2.0524], [2.0524, 4.1048, 2.0524], [2.0524, 6.1572, 0.0], [0.0, 4.1048, 4.1048], [0.0, 6.1572, 6.1572], [2.0524, 4.1048, 6.1572], [2.0524, 6.1572, 4.1048], [0.0, 4.1048, 8.2096], [0.0, 6.1572, 10.262], [2.0524, 4.1048, 10.262], [2.0524, 6.1572, 8.2096], [0.0, 8.2096, 0.0], [0.0, 10.262, 2.0524], [2.0524, 8.2096, 2.0524], [2.0524, 10.262, 0.0], [0.0, 8.2096, 4.1048], [0.0, 10.262, 6.1572], [2.0524, 8.2096, 6.1572], [2.0524, 10.262, 4.1048], [0.0, 8.2096, 8.2096], [0.0, 10.262, 10.262], [2.0524, 8.2096, 10.262], [2.0524, 10.262, 8.2096], [4.1048, 0.0, 0.0], [4.1048, 2.0524, 2.0524], [6.1572, 0.0, 2.0524], [6.1572, 2.0524, 0.0], [4.1048, 0.0, 4.1048], [4.1048, 2.0524, 6.1572], [6.1572, 0.0, 6.1572], [6.1572, 2.0524, 4.1048], [4.1048, 0.0, 8.2096], [4.1048, 2.0524, 10.262], [6.1572, 0.0, 10.262], [6.1572, 2.0524, 8.2096], [4.1048, 4.1048, 0.0], [4.1048, 6.1572, 2.0524], [6.1572, 4.1048, 2.0524], [6.1572, 6.1572, 0.0], [4.1048, 4.1048, 4.1048], [4.1048, 6.1572, 6.1572], [6.1572, 4.1048, 6.1572], [6.1572, 6.1572, 4.1048], [4.1048, 4.1048, 8.2096], [4.1048, 6.1572, 10.262], [6.1572, 4.1048, 10.262], [6.1572, 6.1572, 8.2096], [4.1048, 8.2096, 0.0], [4.1048, 10.262, 2.0524], [6.1572, 8.2096, 2.0524], [6.1572, 10.262, 0.0], [4.1048, 8.2096, 4.1048], [4.1048, 10.262, 6.1572], [6.1572, 8.2096, 6.1572], [6.1572, 10.262, 4.1048], [4.1048, 8.2096, 8.2096], [4.1048, 10.262, 10.262], [6.1572, 8.2096, 10.262], [6.1572, 10.262, 8.2096], [8.2096, 0.0, 0.0], [8.2096, 2.0524, 2.0524], [10.262, 0.0, 2.0524], [10.262, 2.0524, 0.0], [8.2096, 0.0, 4.1048], [8.2096, 2.0524, 6.1572], [10.262, 0.0, 6.1572], [10.262, 2.0524, 4.1048], [8.2096, 0.0, 8.2096], [8.2096, 2.0524, 10.262], [10.262, 0.0, 10.262], [10.262, 2.0524, 8.2096], [8.2096, 4.1048, 0.0], [8.2096, 6.1572, 2.0524], [10.262, 4.1048, 2.0524], [10.262, 6.1572, 0.0], [8.2096, 4.1048, 4.1048], [8.2096, 6.1572, 6.1572], [10.262, 4.1048, 6.1572], [10.262, 6.1572, 4.1048], [8.2096, 4.1048, 8.2096], [8.2096, 6.1572, 10.262], [10.262, 4.1048, 10.262], [10.262, 6.1572, 8.2096], [8.2096, 8.2096, 0.0], [8.2096, 10.262, 2.0524], [10.262, 8.2096, 2.0524], [10.262, 10.262, 0.0], [8.2096, 8.2096, 4.1048], [8.2096, 10.262, 6.1572], [10.262, 8.2096, 6.1572], [10.262, 10.262, 4.1048], [8.2096, 8.2096, 8.2096], [8.2096, 10.262, 10.262], [10.262, 8.2096, 10.262], [10.262, 10.262, 8.2096]]}, "relaxed_by_dft_angstrom": {"symbols": ["Ag", "Ag", "Ag", "Ag", "Ag", "Ag", "Ag", "Ag", "Ag", "Ag", "Ag", "Ag", "Ag", "Ag", "Ag", "Ag", "Ag", "Ag", "Ag", "Ag", "Ag", "Ag", "Ag", "Ag", "Ag", "Ag", "Ag", "Ag", "Ag", "Ag", "Ag", "Ag", "Ag", "Ag", "Ag", "Ag", "Ag", "Ag", "Ag", "Ag", "Ag", "Ag", "Ag", "Ag", "Ag", "Ag", "Ag", "Ag", "Ag", "Ag", "Ag", "Ag", "Ag", "Ag", "Ag", "Ag", "Ag", "Ag", "Ag", "Ag", "Ag", "Ag", "Ag", "Ag", "Ag", "Ag", "Ag", "Ag", "Ag", "Ag", "Ag", "Ag", "Ag", "Ag", "Ag", "Ag", "Ag", "Ag", "Ag", "Ag", "Ag", "Ag", "Ag", "Ag", "Ag", "Ag", "Ag", "Ag", "Ag", "Ag", "Ag", "Ag", "Ag", "Ag", "Ag", "Ag", "Ag", "Ag", "Ag", "Ag", "Ag", "Ag", "Ag", "Ag", "Ag", "Ag", "Ag", "Ag"], "cell": [[12.3144, 0.0, 0.0], [0.0, 12.3144, 0.0], [0.0, 0.0, 12.3144]], "positions": [[0.0, 0.0, 0.0], [0.0, 2.0524, 2.0524], [2.0524, 0.0, 2.0524], [2.0524, 2.0524, 0.0], [0.0, 0.0, 4.1048], [0.0, 2.0524, 6.1572], [2.0524, 0.0, 6.1572], [2.0524, 2.0524, 4.1048], [0.0, 0.0, 8.2096], [0.0, 2.0524, 10.262], [2.0524, 0.0, 10.262], [2.0524, 2.0524, 8.2096], [0.0, 4.1048, 0.0], [0.0, 6.1572, 2.0524], [2.0524, 4.1048, 2.0524], [2.0524, 6.1572, 0.0], [0.0, 4.1048, 4.1048], [0.0, 6.1572, 6.1572], [2.0524, 4.1048, 6.1572], [2.0524, 6.1572, 4.1048], [0.0, 4.1048, 8.2096], [0.0, 6.1572, 10.262], [2.0524, 4.1048, 10.262], [2.0524, 6.1572, 8.2096], [0.0, 8.2096, 0.0], [0.0, 10.262, 2.0524], [2.0524, 8.2096, 2.0524], [2.0524, 10.262, 0.0], [0.0, 8.2096, 4.1048], [0.0, 10.262, 6.1572], [2.0524, 8.2096, 6.1572], [2.0524, 10.262, 4.1048], [0.0, 8.2096, 8.2096], [0.0, 10.262, 10.262], [2.0524, 8.2096, 10.262], [2.0524, 10.262, 8.2096], [4.1048, 0.0, 0.0], [4.1048, 2.0524, 2.0524], [6.1572, 0.0, 2.0524], [6.1572, 2.0524, 0.0], [4.1048, 0.0, 4.1048], [4.1048, 2.0524, 6.1572], [6.1572, 0.0, 6.1572], [6.1572, 2.0524, 4.1048], [4.1048, 0.0, 8.2096], [4.1048, 2.0524, 10.262], [6.1572, 0.0, 10.262], [6.1572, 2.0524, 8.2096], [4.1048, 4.1048, 0.0], [4.1048, 6.1572, 2.0524], [6.1572, 4.1048, 2.0524], [6.1572, 6.1572, 0.0], [4.1048, 4.1048, 4.1048], [4.1048, 6.1572, 6.1572], [6.1572, 4.1048, 6.1572], [6.1572, 6.1572, 4.1048], [4.1048, 4.1048, 8.2096], [4.1048, 6.1572, 10.262], [6.1572, 4.1048, 10.262], [6.1572, 6.1572, 8.2096], [4.1048, 8.2096, 0.0], [4.1048, 10.262, 2.0524], [6.1572, 8.2096, 2.0524], [6.1572, 10.262, 0.0], [4.1048, 8.2096, 4.1048], [4.1048, 10.262, 6.1572], [6.1572, 8.2096, 6.1572], [6.1572, 10.262, 4.1048], [4.1048, 8.2096, 8.2096], [4.1048, 10.262, 10.262], [6.1572, 8.2096, 10.262], [6.1572, 10.262, 8.2096], [8.2096, 0.0, 0.0], [8.2096, 2.0524, 2.0524], [10.262, 0.0, 2.0524], [10.262, 2.0524, 0.0], [8.2096, 0.0, 4.1048], [8.2096, 2.0524, 6.1572], [10.262, 0.0, 6.1572], [10.262, 2.0524, 4.1048], [8.2096, 0.0, 8.2096], [8.2096, 2.0524, 10.262], [10.262, 0.0, 10.262], [10.262, 2.0524, 8.2096], [8.2096, 4.1048, 0.0], [8.2096, 6.1572, 2.0524], [10.262, 4.1048, 2.0524], [10.262, 6.1572, 0.0], [8.2096, 4.1048, 4.1048], [8.2096, 6.1572, 6.1572], [10.262, 4.1048, 6.1572], [10.262, 6.1572, 4.1048], [8.2096, 4.1048, 8.2096], [8.2096, 6.1572, 10.262], [10.262, 4.1048, 10.262], [10.262, 6.1572, 8.2096], [8.2096, 8.2096, 0.0], [8.2096, 10.262, 2.0524], [10.262, 8.2096, 2.0524], [10.262, 10.262, 0.0], [8.2096, 8.2096, 4.1048], [8.2096, 10.262, 6.1572], [10.262, 8.2096, 6.1572], [10.262, 10.262, 4.1048], [8.2096, 8.2096, 8.2096], [8.2096, 10.262, 10.262], [10.262, 8.2096, 10.262], [10.262, 10.262, 8.2096]]}}, {"cell": "grain with one Mg", "site": "in place of one Ag, 12 neighbours at 2.90 Å and the next at 4.10", "energy_from_the_grain_eV": 0.0, "k_mesh": [6, 6, 6], "energy_eV": -815548.4440261321, "stress_GPa": [[-0.0025, 0.0, -0.0], [0.0, -0.0025, -0.0], [-0.0, -0.0, -0.0025]], "total_site_moment_bohr_magnetons": 0.0, "start_made_by": "relaxation in the learned potential PET-OMat", "start_angstrom": {"symbols": ["Mg", "Ag", "Ag", "Ag", "Ag", "Ag", "Ag", "Ag", "Ag", "Ag", "Ag", "Ag", "Ag", "Ag", "Ag", "Ag", "Ag", "Ag", "Ag", "Ag", "Ag", "Ag", "Ag", "Ag", "Ag", "Ag", "Ag", "Ag", "Ag", "Ag", "Ag", "Ag", "Ag", "Ag", "Ag", "Ag", "Ag", "Ag", "Ag", "Ag", "Ag", "Ag", "Ag", "Ag", "Ag", "Ag", "Ag", "Ag", "Ag", "Ag", "Ag", "Ag", "Ag", "Ag", "Ag", "Ag", "Ag", "Ag", "Ag", "Ag", "Ag", "Ag", "Ag", "Ag", "Ag", "Ag", "Ag", "Ag", "Ag", "Ag", "Ag", "Ag", "Ag", "Ag", "Ag", "Ag", "Ag", "Ag", "Ag", "Ag", "Ag", "Ag", "Ag", "Ag", "Ag", "Ag", "Ag", "Ag", "Ag", "Ag", "Ag", "Ag", "Ag", "Ag", "Ag", "Ag", "Ag", "Ag", "Ag", "Ag", "Ag", "Ag", "Ag", "Ag", "Ag", "Ag", "Ag", "Ag"], "cell": [[12.3144, 0.0, 0.0], [0.0, 12.3144, 0.0], [0.0, 0.0, 12.3144]], "positions": [[0.001142, 0.002503, 0.005775], [0.001142, 2.053147, 2.056419], [2.051785, 0.002503, 2.056419], [2.051785, 2.053147, 0.005775], [0.001142, 0.002503, 4.108993], [0.001142, 2.054142, 6.162975], [2.052781, 0.002503, 6.162975], [2.054146, 2.055508, 4.110742], [0.001142, 0.002503, 8.216957], [0.001142, 2.053147, 10.269532], [2.051785, 0.002503, 10.269532], [2.054146, 2.055508, 8.215208], [0.001142, 4.105722, 0.005775], [0.001142, 6.159703, 2.057414], [2.054146, 4.10747, 2.05878], [2.052781, 6.159703, 0.005775], [0.001142, 4.110096, 4.113368], [0.001142, 6.159703, 6.162975], [2.053897, 4.107136, 6.162975], [2.053897, 6.159703, 4.110408], [0.001142, 4.110096, 8.212582], [0.001142, 6.159703, 10.268536], [2.054146, 4.10747, 10.26717], [2.053897, 6.159703, 8.215542], [0.001142, 8.213685, 0.005775], [0.001142, 10.26626, 2.056419], [2.054146, 8.211936, 2.05878], [2.051785, 10.26626, 0.005775], [0.001142, 8.20931, 4.113368], [0.001142, 10.265264, 6.162975], [2.053897, 8.21227, 6.162975], [2.054146, 10.263899, 4.110742], [0.001142, 8.20931, 8.212582], [0.001142, 10.26626, 10.269532], [2.054146, 8.211936, 10.26717], [2.054146, 10.263899, 8.215208], [4.10436, 0.002503, 0.005775], [4.106108, 2.055508, 2.05878], [6.158342, 0.002503, 2.057414], [6.158342, 2.054142, 0.005775], [4.108735, 0.002503, 4.113368], [4.105775, 2.055258, 6.162975], [6.158342, 0.002503, 6.162975], [6.158342, 2.055258, 4.110408], [4.108735, 0.002503, 8.212582], [4.106108, 2.055508, 10.26717], [6.158342, 0.002503, 10.268536], [6.158342, 2.055258, 8.215542], [4.108735, 4.110096, 0.005775], [4.105775, 6.159703, 2.05853], [6.158342, 4.107136, 2.05853], [6.158342, 6.159703, 0.005775], [4.106007, 4.107368, 4.11064], [4.105778, 6.159703, 6.162975], [6.158342, 4.10714, 6.162975], [6.158342, 6.159703, 4.110412], [4.106007, 4.107368, 8.21531], [4.105775, 6.159703, 10.26742], [6.158342, 4.107136, 10.26742], [6.158342, 6.159703, 8.215539], [4.108735, 8.20931, 0.005775], [4.106108, 10.263899, 2.05878], [6.158342, 8.21227, 2.05853], [6.158342, 10.265264, 0.005775], [4.106007, 8.212038, 4.11064], [4.105775, 10.264148, 6.162975], [6.158342, 8.212267, 6.162975], [6.158342, 10.264148, 4.110408], [4.106007, 8.212038, 8.21531], [4.106108, 10.263899, 10.26717], [6.158342, 8.21227, 10.26742], [6.158342, 10.264148, 8.215542], [8.212323, 0.002503, 0.005775], [8.210575, 2.055508, 2.05878], [10.264898, 0.002503, 2.056419], [10.264898, 2.053147, 0.005775], [8.207948, 0.002503, 4.113368], [8.210909, 2.055258, 6.162975], [10.263903, 0.002503, 6.162975], [10.262537, 2.055508, 4.110742], [8.207948, 0.002503, 8.212582], [8.210575, 2.055508, 10.26717], [10.264898, 0.002503, 10.269532], [10.262537, 2.055508, 8.215208], [8.207948, 4.110096, 0.005775], [8.210909, 6.159703, 2.05853], [10.262537, 4.10747, 2.05878], [10.263903, 6.159703, 0.005775], [8.210676, 4.107368, 4.11064], [8.210905, 6.159703, 6.162975], [10.262786, 4.107136, 6.162975], [10.262786, 6.159703, 4.110408], [8.210676, 4.107368, 8.21531], [8.210909, 6.159703, 10.26742], [10.262537, 4.10747, 10.26717], [10.262786, 6.159703, 8.215542], [8.207948, 8.20931, 0.005775], [8.210575, 10.263899, 2.05878], [10.262537, 8.211936, 2.05878], [10.264898, 10.26626, 0.005775], [8.210676, 8.212038, 4.11064], [8.210909, 10.264148, 6.162975], [10.262786, 8.21227, 6.162975], [10.262537, 10.263899, 4.110742], [8.210676, 8.212038, 8.21531], [8.210575, 10.263899, 10.26717], [10.262537, 8.211936, 10.26717], [10.262537, 10.263899, 8.215208]]}, "relaxed_by_dft_angstrom": {"symbols": ["Mg", "Ag", "Ag", "Ag", "Ag", "Ag", "Ag", "Ag", "Ag", "Ag", "Ag", "Ag", "Ag", "Ag", "Ag", "Ag", "Ag", "Ag", "Ag", "Ag", "Ag", "Ag", "Ag", "Ag", "Ag", "Ag", "Ag", "Ag", "Ag", "Ag", "Ag", "Ag", "Ag", "Ag", "Ag", "Ag", "Ag", "Ag", "Ag", "Ag", "Ag", "Ag", "Ag", "Ag", "Ag", "Ag", "Ag", "Ag", "Ag", "Ag", "Ag", "Ag", "Ag", "Ag", "Ag", "Ag", "Ag", "Ag", "Ag", "Ag", "Ag", "Ag", "Ag", "Ag", "Ag", "Ag", "Ag", "Ag", "Ag", "Ag", "Ag", "Ag", "Ag", "Ag", "Ag", "Ag", "Ag", "Ag", "Ag", "Ag", "Ag", "Ag", "Ag", "Ag", "Ag", "Ag", "Ag", "Ag", "Ag", "Ag", "Ag", "Ag", "Ag", "Ag", "Ag", "Ag", "Ag", "Ag", "Ag", "Ag", "Ag", "Ag", "Ag", "Ag", "Ag", "Ag", "Ag", "Ag"], "cell": [[12.3144, 0.0, 0.0], [0.0, 12.3144, 0.0], [0.0, 0.0, 12.3144]], "positions": [[0.001142, 0.002503, 0.005775], [0.001142, 2.053147, 2.056419], [2.051785, 0.002503, 2.056419], [2.051785, 2.053147, 0.005775], [0.001142, 0.002503, 4.108993], [0.001142, 2.054142, 6.162975], [2.052781, 0.002503, 6.162975], [2.054146, 2.055508, 4.110742], [0.001142, 0.002503, 8.216957], [0.001142, 2.053147, 10.269532], [2.051785, 0.002503, 10.269532], [2.054146, 2.055508, 8.215208], [0.001142, 4.105721, 0.005775], [0.001142, 6.159703, 2.057414], [2.054146, 4.10747, 2.05878], [2.052781, 6.159703, 0.005775], [0.001142, 4.110096, 4.113368], [0.001142, 6.159703, 6.162975], [2.053897, 4.107136, 6.162975], [2.053897, 6.159703, 4.110408], [0.001142, 4.110096, 8.212582], [0.001142, 6.159703, 10.268536], [2.054146, 4.10747, 10.26717], [2.053897, 6.159703, 8.215542], [0.001142, 8.213685, 0.005775], [0.001142, 10.26626, 2.056419], [2.054146, 8.211936, 2.05878], [2.051785, 10.26626, 0.005775], [0.001142, 8.20931, 4.113368], [0.001142, 10.265264, 6.162975], [2.053897, 8.21227, 6.162975], [2.054146, 10.263898, 4.110742], [0.001142, 8.20931, 8.212582], [0.001142, 10.26626, 10.269532], [2.054146, 8.211936, 10.26717], [2.054146, 10.263898, 8.215208], [4.10436, 0.002503, 0.005775], [4.106109, 2.055508, 2.05878], [6.158342, 0.002503, 2.057414], [6.158342, 2.054142, 0.005775], [4.108735, 0.002503, 4.113368], [4.105775, 2.055258, 6.162975], [6.158342, 0.002503, 6.162975], [6.158342, 2.055258, 4.110408], [4.108735, 0.002503, 8.212582], [4.106109, 2.055508, 10.26717], [6.158342, 0.002503, 10.268536], [6.158342, 2.055258, 8.215542], [4.108735, 4.110096, 0.005775], [4.105775, 6.159703, 2.05853], [6.158342, 4.107136, 2.05853], [6.158342, 6.159703, 0.005775], [4.106007, 4.107368, 4.11064], [4.105778, 6.159703, 6.162975], [6.158342, 4.10714, 6.162975], [6.158342, 6.159703, 4.110412], [4.106007, 4.107368, 8.21531], [4.105775, 6.159703, 10.26742], [6.158342, 4.107136, 10.26742], [6.158342, 6.159703, 8.215539], [4.108735, 8.20931, 0.005775], [4.106109, 10.263898, 2.05878], [6.158342, 8.21227, 2.05853], [6.158342, 10.265264, 0.005775], [4.106007, 8.212038, 4.11064], [4.105775, 10.264148, 6.162975], [6.158342, 8.212267, 6.162975], [6.158342, 10.264148, 4.110408], [4.106007, 8.212038, 8.21531], [4.106109, 10.263898, 10.26717], [6.158342, 8.21227, 10.26742], [6.158342, 10.264148, 8.215542], [8.212323, 0.002503, 0.005775], [8.210575, 2.055508, 2.05878], [10.264898, 0.002503, 2.056419], [10.264898, 2.053147, 0.005775], [8.207949, 0.002503, 4.113368], [8.210909, 2.055258, 6.162975], [10.263903, 0.002503, 6.162975], [10.262537, 2.055508, 4.110742], [8.207949, 0.002503, 8.212582], [8.210575, 2.055508, 10.26717], [10.264898, 0.002503, 10.269532], [10.262537, 2.055508, 8.215208], [8.207949, 4.110096, 0.005775], [8.210909, 6.159703, 2.05853], [10.262537, 4.10747, 2.05878], [10.263903, 6.159703, 0.005775], [8.210677, 4.107368, 4.11064], [8.210905, 6.159703, 6.162975], [10.262787, 4.107136, 6.162975], [10.262787, 6.159703, 4.110408], [8.210677, 4.107368, 8.21531], [8.210909, 6.159703, 10.26742], [10.262537, 4.10747, 10.26717], [10.262787, 6.159703, 8.215542], [8.207949, 8.20931, 0.005775], [8.210575, 10.263898, 2.05878], [10.262537, 8.211936, 2.05878], [10.264898, 10.26626, 0.005775], [8.210677, 8.212038, 4.11064], [8.210909, 10.264148, 6.162975], [10.262787, 8.21227, 6.162975], [10.262537, 10.263898, 4.110742], [8.210677, 8.212038, 8.21531], [8.210575, 10.263898, 10.26717], [10.262537, 8.211936, 10.26717], [10.262537, 10.263898, 8.215208]]}}, {"cell": "close-packed stack, pure, with no fault", "dft_version": "0.2.0", "k_mesh": [15, 15, 5], "energy_eV": -182494.56517566176, "stress_GPa": [[0.1023, 0.0, 0.0], [0.0, 0.1023, 0.0], [0.0, 0.0, -0.0302]], "total_site_moment_bohr_magnetons": 0.0, "start_made_by": "the ideal lattice", "start_angstrom": {"symbols": ["Ag", "Ag", "Ag", "Ag", "Ag", "Ag", "Ag", "Ag", "Ag", "Ag", "Ag", "Ag", "Ag", "Ag", "Ag", "Ag", "Ag", "Ag", "Ag", "Ag", "Ag", "Ag", "Ag", "Ag"], "cell": [[5.805347, -0.0, 0.0], [2.902673, 5.027578, 0.0], [0.0, 0.0, 14.220137]], "positions": [[0.0, 0.0, 0.0], [1.451337, 2.513789, 0.0], [2.902673, -0.0, 0.0], [4.35401, 2.513789, 0.0], [1.451337, 0.83793, 2.370023], [2.902673, 3.351718, 2.370023], [4.35401, 0.83793, 2.370023], [5.805347, 3.351718, 2.370023], [2.902673, 1.675859, 4.740046], [4.35401, 4.189648, 4.740046], [5.805347, 1.675859, 4.740046], [7.256683, 4.189648, 4.740046], [4.35401, 2.513789, 7.110069], [2.902673, 0.0, 7.110069], [1.451337, 2.513789, 7.110069], [-0.0, 0.0, 7.110069], [5.805347, 3.351718, 9.480091], [4.35401, 0.83793, 9.480091], [2.902673, 3.351718, 9.480091], [1.451337, 0.83793, 9.480091], [7.256683, 4.189648, 11.850114], [5.805347, 1.675859, 11.850114], [4.35401, 4.189648, 11.850114], [2.902673, 1.675859, 11.850114]]}, "relaxed_by_dft_angstrom": {"symbols": ["Ag", "Ag", "Ag", "Ag", "Ag", "Ag", "Ag", "Ag", "Ag", "Ag", "Ag", "Ag", "Ag", "Ag", "Ag", "Ag", "Ag", "Ag", "Ag", "Ag", "Ag", "Ag", "Ag", "Ag"], "cell": [[5.805347, 0.0, 0.0], [2.902673, 5.027578, 0.0], [0.0, 0.0, 14.220137]], "positions": [[-0.0, -0.0, 0.0], [1.451336, 2.513789, 0.0], [2.902674, -0.0, 0.0], [4.35401, 2.513789, 0.0], [1.451337, 0.837929, 2.370023], [2.902673, 3.351718, 2.370023], [4.35401, 0.837929, 2.370023], [5.805347, 3.351718, 2.370023], [2.902673, 1.675859, 4.740046], [4.35401, 4.189648, 4.740046], [5.805347, 1.675859, 4.740046], [7.256683, 4.189648, 4.740046], [4.35401, 2.513789, 7.110069], [2.902674, -0.0, 7.110069], [1.451336, 2.513789, 7.110069], [-0.0, -0.0, 7.110069], [5.805347, 3.351718, 9.480091], [4.35401, 0.837929, 9.480091], [2.902673, 3.351718, 9.480091], [1.451337, 0.837929, 9.480091], [7.256683, 4.189648, 11.850114], [5.805347, 1.675859, 11.850114], [4.35401, 4.189648, 11.850114], [2.902673, 1.675859, 11.850114]]}}, {"cell": "close-packed stack, pure, with a fault", "dft_version": "0.2.0", "k_mesh": [15, 15, 5], "energy_eV": -182494.53199913597, "stress_GPa": [[0.1084, -0.0008, 0.0215], [-0.0008, 0.1075, -0.0124], [0.0215, -0.0124, -0.2204]], "total_site_moment_bohr_magnetons": 0.0, "start_made_by": "the ideal lattice", "start_angstrom": {"symbols": ["Ag", "Ag", "Ag", "Ag", "Ag", "Ag", "Ag", "Ag", "Ag", "Ag", "Ag", "Ag", "Ag", "Ag", "Ag", "Ag", "Ag", "Ag", "Ag", "Ag", "Ag", "Ag", "Ag", "Ag"], "cell": [[5.805347, -0.0, 0.0], [2.902673, 5.027578, 0.0], [-1.451337, 0.83793, 14.220137]], "positions": [[0.0, 0.0, 0.0], [1.451337, 2.513789, 0.0], [2.902673, -0.0, 0.0], [4.35401, 2.513789, 0.0], [1.451337, 0.83793, 2.370023], [2.902673, 3.351718, 2.370023], [4.35401, 0.83793, 2.370023], [5.805347, 3.351718, 2.370023], [2.902673, 1.675859, 4.740046], [4.35401, 4.189648, 4.740046], [5.805347, 1.675859, 4.740046], [7.256683, 4.189648, 4.740046], [4.35401, 2.513789, 7.110069], [5.805347, 5.027578, 7.110069], [1.451337, 2.513789, 7.110069], [2.902673, 5.027578, 7.110069], [5.805347, 3.351718, 9.480091], [4.35401, 0.83793, 9.480091], [2.902673, 3.351718, 9.480091], [1.451337, 0.83793, 9.480091], [1.451337, 4.189648, 11.850114], [0.0, 1.675859, 11.850114], [4.35401, 4.189648, 11.850114], [2.902673, 1.675859, 11.850114]]}, "relaxed_by_dft_angstrom": {"symbols": ["Ag", "Ag", "Ag", "Ag", "Ag", "Ag", "Ag", "Ag", "Ag", "Ag", "Ag", "Ag", "Ag", "Ag", "Ag", "Ag", "Ag", "Ag", "Ag", "Ag", "Ag", "Ag", "Ag", "Ag"], "cell": [[5.805347, 0.0, 0.0], [2.902673, 5.027578, 0.0], [-1.451337, 0.83793, 14.220137]], "positions": [[-0.00011, 6.3e-05, 0.003446], [1.451227, 2.513852, 0.003446], [2.902564, 6.3e-05, 0.003446], [4.3539, 2.513852, 0.003446], [1.451288, 0.837958, 2.375123], [2.902624, 3.351747, 2.375123], [4.353961, 0.837958, 2.375123], [5.805298, 3.351747, 2.375123], [2.902654, 1.67587, 4.741737], [4.353991, 4.189659, 4.741737], [5.805328, 1.67587, 4.741737], [7.256664, 4.189659, 4.741737], [4.354029, 2.513778, 7.108378], [5.805366, 5.027567, 7.108378], [1.451356, 2.513778, 7.108378], [2.902692, 5.027567, 7.108378], [5.805396, 3.35169, 9.474992], [4.354059, 0.837901, 9.474992], [2.902722, 3.35169, 9.474992], [1.451386, 0.837901, 9.474992], [1.451446, 4.189585, 11.846668], [0.00011, 1.675796, 11.846668], [4.35412, 4.189585, 11.846668], [2.902783, 1.675796, 11.846668]]}}, {"cell": "close-packed stack, one Mg, with no fault", "k_mesh": [15, 15, 5], "energy_eV": -176817.4784796912, "stress_GPa": [[-0.0142, -0.0, -0.0], [-0.0, -0.0142, -0.0], [-0.0, -0.0, 0.0847]], "total_site_moment_bohr_magnetons": 0.0, "start_made_by": "the ideal lattice", "start_angstrom": {"symbols": ["Mg", "Ag", "Ag", "Ag", "Ag", "Ag", "Ag", "Ag", "Ag", "Ag", "Ag", "Ag", "Ag", "Ag", "Ag", "Ag", "Ag", "Ag", "Ag", "Ag", "Ag", "Ag", "Ag", "Ag"], "cell": [[5.808175, -0.0, -0.0], [2.904088, 5.030027, -0.0], [0.0, 0.0, 14.227065]], "positions": [[0.0, 0.0, 0.0], [1.452044, 2.515014, -0.0], [2.904088, -0.0, -0.0], [4.356131, 2.515014, -0.0], [1.452044, 0.838338, 2.371178], [2.904088, 3.353351, 2.371178], [4.356131, 0.838338, 2.371178], [5.808175, 3.353351, 2.371178], [2.904088, 1.676676, 4.742355], [4.356131, 4.191689, 4.742355], [5.808175, 1.676676, 4.742355], [7.260219, 4.191689, 4.742355], [4.356131, 2.515014, 7.113533], [2.904088, 0.0, 7.113533], [1.452044, 2.515014, 7.113533], [0.0, 0.0, 7.113533], [5.808175, 3.353351, 9.48471], [4.356131, 0.838338, 9.48471], [2.904088, 3.353351, 9.48471], [1.452044, 0.838338, 9.48471], [7.260219, 4.191689, 11.855888], [5.808175, 1.676676, 11.855888], [4.356131, 4.191689, 11.855888], [2.904088, 1.676676, 11.855888]]}, "relaxed_by_dft_angstrom": {"symbols": ["Mg", "Ag", "Ag", "Ag", "Ag", "Ag", "Ag", "Ag", "Ag", "Ag", "Ag", "Ag", "Ag", "Ag", "Ag", "Ag", "Ag", "Ag", "Ag", "Ag", "Ag", "Ag", "Ag", "Ag"], "cell": [[5.808175, 0.0, 0.0], [2.904088, 5.030027, 0.0], [0.0, 0.0, 14.227065]], "positions": [[-0.0, 0.0, 0.0], [1.452044, 2.515014, 0.0], [2.904087, 0.0, 0.0], [4.356131, 2.515014, 0.0], [1.450951, 0.837707, 2.369348], [2.904088, 3.354613, 2.369348], [4.357224, 0.837707, 2.369348], [5.808175, 3.353351, 2.366236], [2.904088, 1.676676, 4.748883], [4.356522, 4.191464, 4.741492], [5.808175, 1.677127, 4.741492], [7.259828, 4.191464, 4.741492], [4.356131, 2.515014, 7.113533], [2.904087, 0.0, 7.113533], [1.452044, 2.515014, 7.113533], [-0.0, 0.0, 7.113533], [5.808175, 3.353351, 9.478183], [4.35574, 0.838564, 9.485573], [2.904088, 3.3529, 9.485573], [1.452435, 0.838564, 9.485573], [7.261312, 4.19232, 11.857717], [5.808175, 1.675414, 11.857717], [4.355039, 4.19232, 11.857717], [2.904088, 1.676676, 11.860829]]}}, {"cell": "close-packed stack, one Mg in layer 1 from a fault", "k_mesh": [15, 15, 5], "energy_eV": -176817.45671565828, "stress_GPa": [[-0.0217, 0.0117, -0.0022], [0.0117, -0.0083, 0.0013], [-0.0022, 0.0013, -0.0383]], "total_site_moment_bohr_magnetons": 0.0, "start_made_by": "the ideal lattice", "start_angstrom": {"symbols": ["Mg", "Ag", "Ag", "Ag", "Ag", "Ag", "Ag", "Ag", "Ag", "Ag", "Ag", "Ag", "Ag", "Ag", "Ag", "Ag", "Ag", "Ag", "Ag", "Ag", "Ag", "Ag", "Ag", "Ag"], "cell": [[5.808175, -0.0, -0.0], [2.904088, 5.030027, -0.0], [-1.452044, 0.838338, 14.227065]], "positions": [[0.0, 0.0, 0.0], [1.452044, 2.515014, -0.0], [2.904088, -0.0, -0.0], [4.356131, 2.515014, -0.0], [1.452044, 0.838338, 2.371178], [2.904088, 3.353351, 2.371178], [4.356131, 0.838338, 2.371178], [5.808175, 3.353351, 2.371178], [2.904088, 1.676676, 4.742355], [4.356131, 4.191689, 4.742355], [5.808175, 1.676676, 4.742355], [7.260219, 4.191689, 4.742355], [4.356131, 2.515014, 7.113533], [5.808175, 5.030027, 7.113533], [1.452044, 2.515014, 7.113533], [2.904088, 5.030027, 7.113533], [5.808175, 3.353351, 9.48471], [4.356131, 0.838338, 9.48471], [2.904088, 3.353351, 9.48471], [1.452044, 0.838338, 9.48471], [1.452044, 4.191689, 11.855888], [0.0, 1.676676, 11.855888], [4.356131, 4.191689, 11.855888], [2.904088, 1.676676, 11.855888]]}, "relaxed_by_dft_angstrom": {"symbols": ["Mg", "Ag", "Ag", "Ag", "Ag", "Ag", "Ag", "Ag", "Ag", "Ag", "Ag", "Ag", "Ag", "Ag", "Ag", "Ag", "Ag", "Ag", "Ag", "Ag", "Ag", "Ag", "Ag", "Ag"], "cell": [[5.808175, 0.0, 0.0], [2.904088, 5.030027, 0.0], [-1.452044, 0.838338, 14.227065]], "positions": [[-0.000145, 8.4e-05, -0.000573], [1.455233, 2.513173, 0.003834], [2.90406, 0.00369, 0.004074], [4.352923, 2.513192, 0.004074], [1.449727, 0.836911, 2.373465], [2.904166, 3.356071, 2.373465], [4.358481, 0.836981, 2.374256], [5.80822, 3.353325, 2.366362], [2.903797, 1.676843, 4.750165], [4.356788, 4.19131, 4.742173], [5.808495, 1.67758, 4.742436], [7.259596, 4.19096, 4.742436], [4.356949, 2.515394, 7.112123], [5.808255, 5.029129, 7.112123], [1.451257, 2.515468, 7.113338], [2.904001, 5.030078, 7.11136], [5.807962, 3.353474, 9.480637], [4.355871, 0.838488, 9.479928], [2.904251, 3.353192, 9.479294], [1.452263, 0.838277, 9.479294], [1.452229, 4.192963, 11.855204], [-0.001011, 1.675879, 11.855204], [4.355928, 4.191807, 11.860376], [2.905158, 1.676058, 11.855606]]}}, {"cell": "close-packed stack, one Mg in layer 2 from a fault", "k_mesh": [15, 15, 5], "energy_eV": -176817.4469273956, "stress_GPa": [[-0.0189, 0.0131, -0.0001], [0.0131, -0.0038, 0.0], [-0.0001, 0.0, -0.076]], "total_site_moment_bohr_magnetons": 0.0, "start_made_by": "the ideal lattice", "start_angstrom": {"symbols": ["Ag", "Ag", "Ag", "Ag", "Mg", "Ag", "Ag", "Ag", "Ag", "Ag", "Ag", "Ag", "Ag", "Ag", "Ag", "Ag", "Ag", "Ag", "Ag", "Ag", "Ag", "Ag", "Ag", "Ag"], "cell": [[5.808175, -0.0, -0.0], [2.904088, 5.030027, -0.0], [-1.452044, 0.838338, 14.227065]], "positions": [[0.0, 0.0, 0.0], [1.452044, 2.515014, -0.0], [2.904088, -0.0, -0.0], [4.356131, 2.515014, -0.0], [1.452044, 0.838338, 2.371178], [2.904088, 3.353351, 2.371178], [4.356131, 0.838338, 2.371178], [5.808175, 3.353351, 2.371178], [2.904088, 1.676676, 4.742355], [4.356131, 4.191689, 4.742355], [5.808175, 1.676676, 4.742355], [7.260219, 4.191689, 4.742355], [4.356131, 2.515014, 7.113533], [5.808175, 5.030027, 7.113533], [1.452044, 2.515014, 7.113533], [2.904088, 5.030027, 7.113533], [5.808175, 3.353351, 9.48471], [4.356131, 0.838338, 9.48471], [2.904088, 3.353351, 9.48471], [1.452044, 0.838338, 9.48471], [1.452044, 4.191689, 11.855888], [0.0, 1.676676, 11.855888], [4.356131, 4.191689, 11.855888], [2.904088, 1.676676, 11.855888]]}, "relaxed_by_dft_angstrom": {"symbols": ["Ag", "Ag", "Ag", "Ag", "Mg", "Ag", "Ag", "Ag", "Ag", "Ag", "Ag", "Ag", "Ag", "Ag", "Ag", "Ag", "Ag", "Ag", "Ag", "Ag", "Ag", "Ag", "Ag", "Ag"], "cell": [[5.808175, 0.0, 0.0], [2.904088, 5.030027, 0.0], [-1.452044, 0.838338, 14.227065]], "positions": [[-0.000186, 6.8e-05, 0.006999], [1.451893, 2.515141, 0.006999], [2.904298, -0.000122, 0.005577], [4.356239, 2.514951, 0.005654], [1.452143, 0.838281, 2.372315], [2.904345, 3.353203, 2.376832], [4.356025, 0.838618, 2.376599], [5.80788, 3.353303, 2.376599], [2.902785, 1.675759, 4.741232], [4.356275, 4.193275, 4.741232], [5.80935, 1.675997, 4.741461], [7.260023, 4.191802, 4.739596], [4.355954, 2.515116, 7.119267], [5.80817, 5.03003, 7.111746], [1.452183, 2.515128, 7.110222], [2.904058, 5.029849, 7.110222], [5.809385, 3.353141, 9.480068], [4.356918, 0.837395, 9.480068], [2.902975, 3.353994, 9.480095], [1.451294, 0.838771, 9.479771], [1.451975, 4.191729, 11.852719], [-0.000339, 1.676871, 11.854382], [4.356294, 4.19129, 11.8505], [2.904515, 1.676735, 11.8505]]}}, {"cell": "close-packed stack, one Mg in layer 3 from a fault", "k_mesh": [15, 15, 5], "energy_eV": -176817.44506787084, "stress_GPa": [[-0.0159, 0.0127, 0.0001], [0.0127, -0.0012, -0.0001], [0.0001, -0.0001, -0.0975]], "total_site_moment_bohr_magnetons": 0.0, "start_made_by": "the ideal lattice", "start_angstrom": {"symbols": ["Ag", "Ag", "Ag", "Ag", "Ag", "Ag", "Ag", "Ag", "Mg", "Ag", "Ag", "Ag", "Ag", "Ag", "Ag", "Ag", "Ag", "Ag", "Ag", "Ag", "Ag", "Ag", "Ag", "Ag"], "cell": [[5.808175, -0.0, -0.0], [2.904088, 5.030027, -0.0], [-1.452044, 0.838338, 14.227065]], "positions": [[0.0, 0.0, 0.0], [1.452044, 2.515014, -0.0], [2.904088, -0.0, -0.0], [4.356131, 2.515014, -0.0], [1.452044, 0.838338, 2.371178], [2.904088, 3.353351, 2.371178], [4.356131, 0.838338, 2.371178], [5.808175, 3.353351, 2.371178], [2.904088, 1.676676, 4.742355], [4.356131, 4.191689, 4.742355], [5.808175, 1.676676, 4.742355], [7.260219, 4.191689, 4.742355], [4.356131, 2.515014, 7.113533], [5.808175, 5.030027, 7.113533], [1.452044, 2.515014, 7.113533], [2.904088, 5.030027, 7.113533], [5.808175, 3.353351, 9.48471], [4.356131, 0.838338, 9.48471], [2.904088, 3.353351, 9.48471], [1.452044, 0.838338, 9.48471], [1.452044, 4.191689, 11.855888], [0.0, 1.676676, 11.855888], [4.356131, 4.191689, 11.855888], [2.904088, 1.676676, 11.855888]]}, "relaxed_by_dft_angstrom": {"symbols": ["Ag", "Ag", "Ag", "Ag", "Ag", "Ag", "Ag", "Ag", "Mg", "Ag", "Ag", "Ag", "Ag", "Ag", "Ag", "Ag", "Ag", "Ag", "Ag", "Ag", "Ag", "Ag", "Ag", "Ag"], "cell": [[5.808175, 0.0, 0.0], [2.904088, 5.030027, 0.0], [-1.452044, 0.838338, 14.227065]], "positions": [[3.4e-05, -2e-05, -0.004032], [1.452416, 2.514799, 0.003453], [2.904057, 0.000388, 0.005506], [4.35578, 2.514846, 0.005506], [1.452968, 0.839118, 2.378549], [2.903874, 3.352161, 2.378549], [4.35529, 0.838823, 2.378454], [5.808389, 3.353228, 2.380361], [2.9041, 1.676669, 4.744147], [4.356173, 4.191665, 4.743778], [5.8082, 1.676719, 4.743906], [7.260194, 4.191646, 4.743906], [4.355158, 2.514305, 7.10953], [5.808302, 5.031224, 7.10953], [1.452937, 2.514498, 7.109851], [2.903931, 5.030117, 7.107353], [5.807901, 3.35351, 9.487323], [4.356086, 0.838364, 9.479298], [2.904345, 3.3535, 9.477944], [1.452043, 0.838041, 9.477944], [1.453278, 4.191224, 11.851846], [0.00102, 1.67584, 11.851846], [4.354929, 4.192384, 11.854075], [2.903048, 1.677276, 11.852034]]}}], "run_times": ["r²SCAN equation of state in the DFT code (1 atoms): 14 s on 16 vCPUs (Intel Xeon).", "vibrations with the learned potential PET-OMat (108 atoms): 63 s on 16 vCPUs (Intel Xeon).", "search for sites, and vibrations, with the learned potential PET-OMat (108 atoms): 78 s on 16 vCPUs (AMD EPYC).", "r²SCAN relaxation, 4 runs (24 to 108 atoms): 33 to 119 s each on 16 vCPUs (AMD EPYC).", "r²SCAN relaxation, 4 runs (24 atoms): 87 to 386 s each on 60 vCPUs (AMD EPYC).", "search for states of lower symmetry with the learned potential PET-OMat (24 atoms): 16 s on 16 vCPUs (Intel Xeon)."]}